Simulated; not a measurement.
{"formula": "CaCu2O3", "space_group": "Cmmm", "property": "pair of antisites", "of": {"defect": "Ca and Cu on each other's sites", "ends_as": "another defect, in which an exchanged atom lies far from the site that it was given", "charge": 0}, "method": {"name": "r²SCAN supercell, relaxed in a fixed cell", "program": "dft", "known_error": "It wasn't checked against measurement; in our tests larger cells changed it by up to 0.52 eV, and may change it by more where the two atoms aren't neighbours or leave their sites."}, "notes": ["Two nearby atoms of unlike elements, from among Ca and Cu, were exchanged in an antiferromagnetic supercell of 96 atoms that repeats every 10.4 Å, and all atoms were relaxed in the fixed cell.", "Only the neutral defect was calculated, though in a crystal with a gap a charged one may cost less.", "The remaining notes are on the crystal's structure and ground state.", "r²SCAN can choose the wrong magnetic order, or give one to a crystal that really has none."], "caution": "The crystal's structure or ground state is in some doubt; see the notes after the results.", "values": {"energy_to_exchange_two_nearby_atoms_eV": 2.12}, "structure": {"cell": {"a": 3.871, "b": 11.393, "c": 3.224}, "sites": [["Ca", "2a", 0, 0, 0], ["Cu", "4j", 0, 0.334, 0.5], ["O", "2c", 0.5, 0, 0.5], ["O", "4j", 0, 0.166, 0.5]], "relaxed_in": "r²SCAN", "starting_structure": "a calculated one from the Open Quantum Materials Database"}, "ground_state": {"method": "r²SCAN", "program": "dft", "energy_above_hull_meV_per_atom": 41, "magnetic_order": "antiferromagnetic"}, "notes_on_the_results": {"notes": ["The pair is Ca–Cu (3.15 Å), whose exchange takes 2.12 eV.", "The exchanged Cu ends 1.0 Å from the site that it was given, so the energy is that of what the swap turns into, and not of a plain pair of antisites. The distances that shorten by 0.4 Å or more, to under 3.6 Å, are 1 Ca–Cu from 3.22 to 2.68 Å, 2 Cu–Cu from 3.15 to 2.48 Å, 4 Cu–O from 2.50 to 2.00 Å, 1 Ca–Cu from 3.87 to 3.31 Å, 1 Ca–O from 3.76 to 2.71 Å, 1 Ca–Cu from 4.22 to 3.47 Å and 5 more, which may include new bonds. In all, 1 Cu and 1 Ca move by 0.9 to 1.0 Å.", "The exchanged atoms' moments: Cu +0.6 μB, against +0.5 on its own site. Each is counted in a sphere whose size follows the atom's shortest bond, so part of a change can come from that. The crystal's gap in r²SCAN is 1.03 eV, and the swap leaves 1.0 empty states in it, about 0.8 eV above the valence band.", "A learned potential (PET-OMat) gave DFT its first guess. It also pushed the atoms around this pair to look for other minima, and the lowest that it reached in that way led DFT to a higher form. Also relaxed: the same pair from a pushed guess, 0.17 eV higher.", "The remaining notes are on the crystal's structure and ground state.", "Without a U, the gap in r²SCAN of a compound with moments on an open d shell can be several times too narrow."]}, "run_times": {"this_property": ["The learned potential PET-OMat, relaxations of a supercell with an antisite pair (96 atoms, 1 defect position): 77 s on 16 vCPUs (AMD EPYC).", "r²SCAN relaxation in a fixed cell, 4 runs (96 atoms, 9 k-points, spin-polarised): from 2.6 min (4 steps) to 3.9 min (5 steps) on 16 vCPUs (Intel Xeon), summing to 13 min.", "r²SCAN single point, 3 runs (96 atoms, spin-polarised): from 1.9 min (9 k-points) to 5.3 min (18 k-points) on 16 vCPUs (Intel Xeon), summing to 9.5 min.", "r²SCAN single point, 2 runs (12 atoms, spin-polarised): 14 s (72 k-points) and 20 s (144 k-points) on 4 vCPUs (Intel Xeon).", "Together these used 6.4 vCPU-hours.", "Its runs, timed or not, include those on the perfect crystal."]}}